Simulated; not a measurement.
{"material": "amorphous Zr₀.₇Nb₀.₃O₂.₁₅ on 4H-SiC", "family": "amorphous insulators on GaN and silicon carbide", "design": {"channel": "4H-SiC", "host": "Zr", "guest": "Nb", "share": 0.3, "nitrogen": 0}, "what": "one periodic stack of amorphous Zr₀.₇Nb₀.₃O₂.₁₅ and 4H-SiC(0001), with two interfaces", "formula": "Nb8Zr19C120H24O70Si120", "method": "Quenched from the melt with the learned potential PET-MAD, and partly relaxed in r²SCAN with the channel's inner planes held. The barriers use this stack's line-up, HSE06 edges for the channel, and dielectric-dependent PBE0 edges for the vibrating glass. The channel is two mirrored halves, whose backs are capped with hydrogen and face each other across a gap.", "check_against_measurements": {"summary": "Barriers for holes were compared with 18 photoemission values from three groups, mostly of simple oxides on GaN. A change of insulator within one group's values was 0.63 eV off, against 1.03 eV for predicting no change, but among the metal oxides alone it was hardly better than predicting no change. Barriers for electrons failed the same check (1.6 eV off, no better than no change), and oxynitrides, the interface's own dipole and the other properties are unchecked.", "properties": {"barrier for holes": {"bar": "missed, with an error in a change of 0.63 eV, where 0.5 was allowed and predicting no change gives 1.03", "least_change_taken_as_resolved": "0.65 eV"}}, "failed": {"barrier for electrons": "an error in a change of 1.63 eV, against a bar of 0.50 and 1.60 for predicting no change"}}, "known_limit": "Against 12 measured cases on GaN and SiC, ten of this method's conduction edges were within about 0.8 eV, as often high as low. MgO's was about 3 eV too low, and that of an oxide of Al and Ti 1.5 eV too high. So a change in the barrier for electrons between insulators was no better than predicting none.", "caveats": ["By our own rule, a cell is partly crystallised if its cations' strongest Bragg peak is over half a perfect crystal's. Glassy ones have 0.15 to 0.4 of it, and some lie between.", "The hybrid's gaps of these glasses can miss those of real films by about 2 eV either way. Silica's is 9.9 eV against a measured 8.9 (Afanas'ev and Stesmans, 2000), and MgO's barriers on GaN are 2.3 eV for holes and 0.1 for electrons, against a measured 1.2 and 2.8 (Supardan and colleagues, 2019)."], "quench_ps": 13.8, "partly_crystallised": false, "strongest_bragg_peak_of_the_cations": 0.467, "barriers_ev": {"electrons": -0.35, "holes": 2.266}, "r2scan_gap_at_one_k_point_ev": 1.673, "largest_force_left_ev_angstrom": 0.185, "structure_from_learned_potential": {"lattice_angstrom": [[9.228, 5.328, 0.0], [-9.228, 5.328, 0.0], [0.0, 0.0, 43.64]], "sites_fractional": [["Si", 0.999, 0.4985, 0.6268], ["Si", 0.1643, 0.8333, 0.6271], ["Si", 0.0001, 0.0019, 0.6294], ["Si", 0.1654, 0.3316, 0.628], ["Si", 0.332, 0.6699, 0.6286], ["Si", 0.3335, 0.165, 0.6266], ["Si", 0.4987, 0.4993, 0.6291], ["Si", 0.6669, 0.8324, 0.6291], ["Si", 0.5007, 0.0009, 0.6286], ["Si", 0.6625, 0.3327, 0.627], ["Si", 0.8319, 0.6625, 0.6282], ["Si", 0.8321, 0.1654, 0.6286], ["C", 0.1651, 0.6663, 0.6132], ["C", 0.3339, 0.9987, 0.6132], ["C", 0.1665, 0.1656, 0.6134], ["C", 0.3331, 0.5015, 0.6151], ["C", 0.5013, 0.8344, 0.6143], ["C", 0.4981, 0.3345, 0.613], ["C", 0.6656, 0.6651, 0.6145], ["C", 0.8324, 0.9992, 0.6143], ["C", 0.666, 0.1667, 0.6141], ["C", 0.8315, 0.4981, 0.613], ["C", 0.9966, 0.8327, 0.6145], ["C", 0.9986, 0.3312, 0.6137], ["Si", 0.1665, 0.6666, 0.5702], ["Si", 0.3337, 0.9996, 0.5702], ["Si", 0.1663, 0.1662, 0.5704], ["Si", 0.3335, 0.5004, 0.5709], ["Si", 0.5004, 0.8337, 0.5707], ["Si", 0.4997, 0.334, 0.57], ["Si", 0.6663, 0.6663, 0.5707], ["Si", 0.8331, 0.9998, 0.5708], ["Si", 0.6665, 0.1664, 0.5705], ["Si", 0.8329, 0.4998, 0.57], ["Si", 0.999, 0.8333, 0.5707], ["Si", 0.9995, 0.3326, 0.5704], ["C", 0.1667, 0.5, 0.556], ["C", 0.3333, 0.8333, 0.556], ["C", 0.1667, 1.0, 0.556], ["C", 0.3333, 0.3333, 0.556], ["C", 0.5, 0.6667, 0.556], ["C", 0.5, 0.1667, 0.556], ["C", 0.6667, 0.5, 0.556], ["C", 0.8333, 0.8333, 0.556], ["C", 0.6667, 1.0, 0.556], ["C", 0.8333, 0.3333, 0.556], ["C", 0.0, 0.6667, 0.556], ["C", 0.0, 0.1667, 0.556], ["Si", 0.1667, 0.5, 0.5126], ["Si", 0.3333, 0.8333, 0.5126], ["Si", 0.1667, 1.0, 0.5126], ["Si", 0.3333, 0.3333, 0.5126], ["Si", 0.5, 0.6667, 0.5126], ["Si", 0.5, 0.1667, 0.5126], ["Si", 0.6667, 0.5, 0.5126], ["Si", 0.8333, 0.8333, 0.5126], ["Si", 0.6667, 1.0, 0.5126], ["Si", 0.8333, 0.3333, 0.5126], ["Si", 0.0, 0.6667, 0.5126], ["Si", 0.0, 0.1667, 0.5126], ["C", 0.1667, 0.6667, 0.4981], ["C", 0.3333, 0.0, 0.4981], ["C", 0.1667, 0.1667, 0.4981], ["C", 0.3333, 0.5, 0.4981], ["C", 0.5, 0.8333, 0.4981], ["C", 0.5, 0.3333, 0.4981], ["C", 0.6667, 0.6667, 0.4981], ["C", 0.8333, 0.0, 0.4981], ["C", 0.6667, 0.1667, 0.4981], ["C", 0.8333, 0.5, 0.4981], ["C", 0.0, 0.8333, 0.4981], ["C", 0.0, 0.3333, 0.4981], ["Si", 0.1667, 0.6667, 0.4549], ["Si", 0.3333, 0.0, 0.4549], ["Si", 0.1667, 0.1667, 0.4549], ["Si", 0.3333, 0.5, 0.4549], ["Si", 0.5, 0.8333, 0.4549], ["Si", 0.5, 0.3333, 0.4549], ["Si", 0.6667, 0.6667, 0.4549], ["Si", 0.8333, 0.0, 0.4549], ["Si", 0.6667, 0.1667, 0.4549], ["Si", 0.8333, 0.5, 0.4549], ["Si", 0.0, 0.8333, 0.4549], ["Si", 0.0, 0.3333, 0.4549], ["C", 1.0, 0.5, 0.4406], ["C", 0.1667, 0.8333, 0.4406], ["C", 0.0, 0.0, 0.4406], ["C", 0.1667, 0.3333, 0.4406], ["C", 0.3333, 0.6667, 0.4406], ["C", 0.3333, 0.1667, 0.4406], ["C", 0.5, 0.5, 0.4406], ["C", 0.6667, 0.8333, 0.4406], ["C", 0.5, 1.0, 0.4406], ["C", 0.6667, 0.3333, 0.4406], ["C", 0.8333, 0.6667, 0.4406], ["C", 0.8333, 0.1667, 0.4406], ["Si", 1.0, 0.5, 0.3972], ["Si", 0.1667, 0.8333, 0.3972], ["Si", 0.0, 0.0, 0.3972], ["Si", 0.1667, 0.3333, 0.3972], ["Si", 0.3333, 0.6667, 0.3972], ["Si", 0.3333, 0.1667, 0.3972], ["Si", 0.5, 0.5, 0.3972], ["Si", 0.6667, 0.8333, 0.3972], ["Si", 0.5, 1.0, 0.3972], ["Si", 0.6667, 0.3333, 0.3972], ["Si", 0.8333, 0.6667, 0.3972], ["Si", 0.8333, 0.1667, 0.3972], ["C", 0.1667, 0.6667, 0.3827], ["C", 0.3333, 0.0, 0.3827], ["C", 0.1667, 0.1667, 0.3827], ["C", 0.3333, 0.5, 0.3827], ["C", 0.5, 0.8333, 0.3827], ["C", 0.5, 0.3333, 0.3827], ["C", 0.6667, 0.6667, 0.3827], ["C", 0.8333, 0.0, 0.3827], ["C", 0.6667, 0.1667, 0.3827], ["C", 0.8333, 0.5, 0.3827], ["C", 0.0, 0.8333, 0.3827], ["C", 0.0, 0.3333, 0.3827], ["H", 0.1667, 0.6667, 0.3582], ["H", 0.3333, 0.0, 0.3582], ["H", 0.1667, 0.1667, 0.3582], ["H", 0.3333, 0.5, 0.3582], ["H", 0.5, 0.8333, 0.3582], ["H", 0.5, 0.3333, 0.3582], ["H", 0.6667, 0.6667, 0.3582], ["H", 0.8333, 0.0, 0.3582], ["H", 0.6667, 0.1667, 0.3582], ["H", 0.8333, 0.5, 0.3582], ["H", 0.0, 0.8333, 0.3582], ["H", 0.0, 0.3333, 0.3582], ["Si", 0.0003, 0.5013, 0.9983], ["Si", 0.1655, 0.8335, 0.9973], ["Si", 0.9982, 0.0014, 0.9998], ["Si", 0.1687, 0.3351, 0.9998], ["Si", 0.334, 0.67, 0.9991], ["Si", 0.3324, 0.169, 0.9997], ["Si", 0.4998, 0.5027, 0.0003], ["Si", 0.6655, 0.8361, 0.9996], ["Si", 0.4988, 0.0022, 0.0006], ["Si", 0.6678, 0.3352, 1.0], ["Si", 0.8336, 0.6701, 1.0], ["Si", 0.8353, 0.1689, 0.9998], ["C", 0.1663, 0.6682, 0.013], ["C", 0.3303, 0.0007, 0.0138], ["C", 0.1662, 0.1676, 0.0142], ["C", 0.3339, 0.5028, 0.0142], ["C", 0.4998, 0.8355, 0.0143], ["C", 0.5005, 0.3353, 0.0141], ["C", 0.6663, 0.6693, 0.0143], ["C", 0.8318, 0.001, 0.0144], ["C", 0.6677, 0.1691, 0.0143], ["C", 0.834, 0.5023, 0.0137], ["C", 0.0008, 0.835, 0.0136], ["C", 0.0021, 0.3361, 0.0139], ["Si", 0.1664, 0.667, 0.0568], ["Si", 0.3321, 0.9998, 0.0572], ["Si", 0.1665, 0.1667, 0.0575], ["Si", 0.3333, 0.5006, 0.0575], ["Si", 0.5, 0.8336, 0.0575], ["Si", 0.5001, 0.3336, 0.0576], ["Si", 0.6666, 0.6672, 0.0576], ["Si", 0.8329, 0.0001, 0.0575], ["Si", 0.667, 0.1672, 0.0575], ["Si", 0.8336, 0.5004, 0.0573], ["Si", 0.0005, 0.8336, 0.0572], ["Si", 0.0006, 0.3341, 0.0573], ["C", 0.1667, 0.5, 0.072], ["C", 0.3333, 0.8333, 0.072], ["C", 0.1667, 1.0, 0.072], ["C", 0.3333, 0.3333, 0.072], ["C", 0.5, 0.6667, 0.072], ["C", 0.5, 0.1667, 0.072], ["C", 0.6667, 0.5, 0.072], ["C", 0.8333, 0.8333, 0.072], ["C", 0.6667, 1.0, 0.072], ["C", 0.8333, 0.3333, 0.072], ["C", 0.0, 0.6667, 0.072], ["C", 0.0, 0.1667, 0.072], ["Si", 0.1667, 0.5, 0.1154], ["Si", 0.3333, 0.8333, 0.1154], ["Si", 0.1667, 1.0, 0.1154], ["Si", 0.3333, 0.3333, 0.1154], ["Si", 0.5, 0.6667, 0.1154], ["Si", 0.5, 0.1667, 0.1154], ["Si", 0.6667, 0.5, 0.1154], ["Si", 0.8333, 0.8333, 0.1154], ["Si", 0.6667, 1.0, 0.1154], ["Si", 0.8333, 0.3333, 0.1154], ["Si", 0.0, 0.6667, 0.1154], ["Si", 0.0, 0.1667, 0.1154], ["C", 0.1667, 0.6667, 0.1298], ["C", 0.3333, 0.0, 0.1298], ["C", 0.1667, 0.1667, 0.1298], ["C", 0.3333, 0.5, 0.1298], ["C", 0.5, 0.8333, 0.1298], ["C", 0.5, 0.3333, 0.1298], ["C", 0.6667, 0.6667, 0.1298], ["C", 0.8333, 0.0, 0.1298], ["C", 0.6667, 0.1667, 0.1298], ["C", 0.8333, 0.5, 0.1298], ["C", 0.0, 0.8333, 0.1298], ["C", 0.0, 0.3333, 0.1298], ["Si", 0.1667, 0.6667, 0.1731], ["Si", 0.3333, 0.0, 0.1731], ["Si", 0.1667, 0.1667, 0.1731], ["Si", 0.3333, 0.5, 0.1731], ["Si", 0.5, 0.8333, 0.1731], ["Si", 0.5, 0.3333, 0.1731], ["Si", 0.6667, 0.6667, 0.1731], ["Si", 0.8333, 0.0, 0.1731], ["Si", 0.6667, 0.1667, 0.1731], ["Si", 0.8333, 0.5, 0.1731], ["Si", 0.0, 0.8333, 0.1731], ["Si", 0.0, 0.3333, 0.1731], ["C", 1.0, 0.5, 0.1874], ["C", 0.1667, 0.8333, 0.1874], ["C", 0.0, 0.0, 0.1874], ["C", 0.1667, 0.3333, 0.1874], ["C", 0.3333, 0.6667, 0.1874], ["C", 0.3333, 0.1667, 0.1874], ["C", 0.5, 0.5, 0.1874], ["C", 0.6667, 0.8333, 0.1874], ["C", 0.5, 1.0, 0.1874], ["C", 0.6667, 0.3333, 0.1874], ["C", 0.8333, 0.6667, 0.1874], ["C", 0.8333, 0.1667, 0.1874], ["Si", 1.0, 0.5, 0.2308], ["Si", 0.1667, 0.8333, 0.2308], ["Si", 0.0, 0.0, 0.2308], ["Si", 0.1667, 0.3333, 0.2308], ["Si", 0.3333, 0.6667, 0.2308], ["Si", 0.3333, 0.1667, 0.2308], ["Si", 0.5, 0.5, 0.2308], ["Si", 0.6667, 0.8333, 0.2308], ["Si", 0.5, 1.0, 0.2308], ["Si", 0.6667, 0.3333, 0.2308], ["Si", 0.8333, 0.6667, 0.2308], ["Si", 0.8333, 0.1667, 0.2308], ["C", 0.1667, 0.6667, 0.2452], ["C", 0.3333, 0.0, 0.2452], ["C", 0.1667, 0.1667, 0.2452], ["C", 0.3333, 0.5, 0.2452], ["C", 0.5, 0.8333, 0.2452], ["C", 0.5, 0.3333, 0.2452], ["C", 0.6667, 0.6667, 0.2452], ["C", 0.8333, 0.0, 0.2452], ["C", 0.6667, 0.1667, 0.2452], ["C", 0.8333, 0.5, 0.2452], ["C", 0.0, 0.8333, 0.2452], ["C", 0.0, 0.3333, 0.2452], ["H", 0.1667, 0.6667, 0.2698], ["H", 0.3333, 0.0, 0.2698], ["H", 0.1667, 0.1667, 0.2698], ["H", 0.3333, 0.5, 0.2698], ["H", 0.5, 0.8333, 0.2698], ["H", 0.5, 0.3333, 0.2698], ["H", 0.6667, 0.6667, 0.2698], ["H", 0.8333, 0.0, 0.2698], ["H", 0.6667, 0.1667, 0.2698], ["H", 0.8333, 0.5, 0.2698], ["H", 0.0, 0.8333, 0.2698], ["H", 0.0, 0.3333, 0.2698], ["O", 0.8552, 0.7779, 0.7249], ["O", 0.9674, 0.6018, 0.7301], ["O", 0.6725, 0.5153, 0.7801], ["Zr", 0.6831, 0.0717, 0.7024], ["O", 0.7574, 0.8282, 0.7904], ["O", 0.7937, 0.4648, 0.904], ["Zr", 0.1484, 0.8285, 0.9134], ["O", 0.8399, 0.0375, 0.7213], ["O", 0.669, 0.822, 0.667], ["O", 0.6634, 0.8336, 0.9614], ["O", 0.1706, 0.1937, 0.9039], ["O", 0.9855, 0.8527, 0.9079], ["O", 0.6532, 0.3358, 0.6647], ["O", 0.8232, 0.6704, 0.9622], ["Zr", 0.8715, 0.3255, 0.9314], ["Zr", 0.4867, 0.7009, 0.9288], ["Zr", 0.0168, 0.1725, 0.8721], ["O", 0.4697, 0.2152, 0.7376], ["O", 0.8631, 0.4462, 0.8372], ["O", 0.0312, 0.3341, 0.7213], ["O", 0.3523, 0.0275, 0.7885], ["Zr", 0.4521, 0.3107, 0.6963], ["Zr", 0.6709, 0.3518, 0.7589], ["O", 0.8379, 0.1544, 0.8462], ["O", 0.6687, 0.685, 0.9135], ["O", 0.3406, 0.1825, 0.9617], ["Zr", 0.6522, 0.6244, 0.8132], ["O", 0.9854, 0.4942, 0.6642], ["O", 0.6556, 0.4771, 0.7154], ["Zr", 0.8773, 0.2986, 0.8106], ["Nb", 0.414, 0.7106, 0.7471], ["O", 0.4927, 0.0104, 0.9636], ["O", 0.0375, 0.0009, 0.7569], ["Nb", 0.7075, 0.3993, 0.863], ["O", 0.3492, 0.1703, 0.6639], ["Nb", 0.0205, 0.8305, 0.8362], ["O", 0.6692, 0.0182, 0.7678], ["O", 0.0472, 0.0092, 0.8447], ["Nb", 0.0106, 0.7944, 0.7475], ["O", 0.5361, 0.9598, 0.8354], ["Nb", 0.2575, 0.414, 0.806], ["O", 0.158, 0.3229, 0.6651], ["Zr", 0.2655, 0.116, 0.7583], ["Zr", 0.0769, 0.4839, 0.7496], ["O", 0.0265, 0.7822, 0.7912], ["O", 0.9852, 0.9978, 0.9628], ["Nb", 0.3044, 0.327, 0.93], ["O", 0.1172, 0.7799, 0.8642], ["O", 0.3471, 0.679, 0.9619], ["Zr", 0.8322, 0.4684, 0.6926], ["O", 0.8252, 0.1572, 0.6665], ["O", 0.9864, 0.3116, 0.8988], ["Nb", 0.5128, 0.0047, 0.7968], ["Zr", 0.6829, 0.6812, 0.6966], ["O", 0.6704, 0.1605, 0.9141], ["O", 0.9902, 0.4917, 0.9609], ["O", 0.2494, 0.2262, 0.7177], ["O", 0.8217, 0.642, 0.6664], ["O", 0.1853, 0.3343, 0.9623], ["O", 0.8265, 0.7118, 0.8428], ["Zr", 0.0541, 0.1792, 0.6977], ["O", 0.238, 0.6705, 0.7258], ["O", 0.5629, 0.6867, 0.7315], ["O", 0.5915, 0.4601, 0.8453], ["O", 0.3267, 0.0039, 0.9061], ["O", 0.4403, 0.5702, 0.8148], ["O", 0.5011, 0.5038, 0.9621], ["O", 0.4918, 0.8986, 0.7204], ["O", 0.4181, 0.8003, 0.7831], ["O", 0.7316, 0.2694, 0.7173], ["O", 0.3531, 0.5001, 0.911], ["O", 0.33, 0.6914, 0.6656], ["O", 0.6082, 0.2052, 0.8619], ["O", 0.5048, 0.4975, 0.668], ["Zr", 0.8443, 0.887, 0.9299], ["O", 0.8438, 0.1773, 0.9627], ["Zr", 0.673, 0.5172, 0.9335], ["O", 0.6683, 0.3383, 0.9615], ["O", 0.8727, 0.3934, 0.7689], ["O", 0.1956, 0.9068, 0.7306], ["Nb", 0.8391, 0.9981, 0.767], ["Zr", 0.655, 0.0363, 0.877], ["O", 0.2811, 0.2705, 0.7866], ["O", 0.5163, 0.85, 0.8987], ["O", 0.8279, 0.0083, 0.8958], ["Zr", 0.4841, 0.1414, 0.9328], ["O", 0.4911, 0.3342, 0.9148], ["O", 0.2894, 0.5151, 0.7605], ["O", 0.0056, 0.0188, 0.6666], ["O", 0.1668, 0.3253, 0.8421], ["Zr", 0.3099, 0.8316, 0.6923], ["O", 0.17, 0.8407, 0.6643], ["O", 0.5034, 0.0007, 0.667], ["O", 0.946, 0.1636, 0.7884], ["O", 0.6469, 0.2184, 0.7964], ["O", 0.1606, 0.8274, 0.9597], ["O", 0.0941, 0.4483, 0.7979]]}, "structure_after_r2scan": {"lattice_angstrom": [[9.228, 5.328, 0.0], [-9.228, 5.328, 0.0], [0.0, 0.0, 43.64]], "sites_fractional": [["Si", 0.9995, 0.4987, 0.627], ["Si", 0.1653, 0.8334, 0.6277], ["Si", 0.0008, 0.0019, 0.6294], ["Si", 0.1665, 0.332, 0.6279], ["Si", 0.3323, 0.6692, 0.6283], ["Si", 0.3341, 0.1653, 0.6268], ["Si", 0.4995, 0.4998, 0.6291], ["Si", 0.6674, 0.8322, 0.6291], ["Si", 0.5007, 0.9997, 0.6278], ["Si", 0.6632, 0.3321, 0.6271], ["Si", 0.833, 0.6633, 0.6286], ["Si", 0.8343, 0.1658, 0.6279], ["C", 0.1654, 0.6663, 0.6134], ["C", 0.334, 0.9988, 0.6133], ["C", 0.1672, 0.1658, 0.6135], ["C", 0.3337, 0.5013, 0.615], ["C", 0.5017, 0.8335, 0.614], ["C", 0.4989, 0.3346, 0.6132], ["C", 0.6667, 0.6654, 0.6147], ["C", 0.833, 0.9989, 0.6142], ["C", 0.667, 0.1665, 0.614], ["C", 0.8321, 0.4984, 0.6132], ["C", 0.9979, 0.8329, 0.6148], ["C", 0.0002, 0.3322, 0.6136], ["Si", 0.1664, 0.6665, 0.5703], ["Si", 0.3335, 0.9995, 0.5702], ["Si", 0.1664, 0.1662, 0.5704], ["Si", 0.3336, 0.5002, 0.5708], ["Si", 0.5005, 0.8334, 0.5706], ["Si", 0.4998, 0.334, 0.5701], ["Si", 0.6665, 0.6663, 0.5708], ["Si", 0.8332, 0.9995, 0.5707], ["Si", 0.6667, 0.1664, 0.5704], ["Si", 0.833, 0.4999, 0.5701], ["Si", 0.9992, 0.8332, 0.5708], ["Si", 0.9999, 0.3329, 0.5703], ["C", 0.1667, 0.5, 0.556], ["C", 0.3333, 0.8333, 0.556], ["C", 0.1667, 1.0, 0.556], ["C", 0.3333, 0.3333, 0.556], ["C", 0.5, 0.6667, 0.556], ["C", 0.5, 0.1667, 0.556], ["C", 0.6667, 0.5, 0.556], ["C", 0.8333, 0.8333, 0.556], ["C", 0.6667, 1.0, 0.556], ["C", 0.8333, 0.3333, 0.556], ["C", 0.0, 0.6667, 0.556], ["C", 0.0, 0.1667, 0.556], ["Si", 0.1667, 0.5, 0.5126], ["Si", 0.3333, 0.8333, 0.5126], ["Si", 0.1667, 1.0, 0.5126], ["Si", 0.3333, 0.3333, 0.5126], ["Si", 0.5, 0.6667, 0.5126], ["Si", 0.5, 0.1667, 0.5126], ["Si", 0.6667, 0.5, 0.5126], ["Si", 0.8333, 0.8333, 0.5126], ["Si", 0.6667, 1.0, 0.5126], ["Si", 0.8333, 0.3333, 0.5126], ["Si", 0.0, 0.6667, 0.5126], ["Si", 0.0, 0.1667, 0.5126], ["C", 0.1667, 0.6667, 0.4981], ["C", 0.3333, 0.0, 0.4981], ["C", 0.1667, 0.1667, 0.4981], ["C", 0.3333, 0.5, 0.4981], ["C", 0.5, 0.8333, 0.4981], ["C", 0.5, 0.3333, 0.4981], ["C", 0.6667, 0.6667, 0.4981], ["C", 0.8333, 0.0, 0.4981], ["C", 0.6667, 0.1667, 0.4981], ["C", 0.8333, 0.5, 0.4981], ["C", 0.0, 0.8333, 0.4981], ["C", 0.0, 0.3333, 0.4981], ["Si", 0.1667, 0.6667, 0.4549], ["Si", 0.3333, 0.0, 0.4549], ["Si", 0.1667, 0.1667, 0.4549], ["Si", 0.3333, 0.5, 0.4549], ["Si", 0.5, 0.8333, 0.4549], ["Si", 0.5, 0.3333, 0.4549], ["Si", 0.6667, 0.6667, 0.4549], ["Si", 0.8333, 0.0, 0.4549], ["Si", 0.6667, 0.1667, 0.4549], ["Si", 0.8333, 0.5, 0.4549], ["Si", 0.0, 0.8333, 0.4549], ["Si", 0.0, 0.3333, 0.4549], ["C", 1.0, 0.5, 0.4406], ["C", 0.1667, 0.8333, 0.4406], ["C", 0.0, 0.0, 0.4406], ["C", 0.1667, 0.3333, 0.4406], ["C", 0.3333, 0.6667, 0.4406], ["C", 0.3333, 0.1667, 0.4406], ["C", 0.5, 0.5, 0.4406], ["C", 0.6667, 0.8333, 0.4406], ["C", 0.5, 1.0, 0.4406], ["C", 0.6667, 0.3333, 0.4406], ["C", 0.8333, 0.6667, 0.4406], ["C", 0.8333, 0.1667, 0.4406], ["Si", 1.0, 0.5, 0.3972], ["Si", 0.1667, 0.8333, 0.3972], ["Si", 0.0, 0.0, 0.3972], ["Si", 0.1667, 0.3333, 0.3972], ["Si", 0.3333, 0.6667, 0.3972], ["Si", 0.3333, 0.1667, 0.3972], ["Si", 0.5, 0.5, 0.3972], ["Si", 0.6667, 0.8333, 0.3972], ["Si", 0.5, 1.0, 0.3972], ["Si", 0.6667, 0.3333, 0.3972], ["Si", 0.8333, 0.6667, 0.3972], ["Si", 0.8333, 0.1667, 0.3972], ["C", 0.1667, 0.6667, 0.3827], ["C", 0.3333, 0.0, 0.3827], ["C", 0.1667, 0.1667, 0.3827], ["C", 0.3333, 0.5, 0.3827], ["C", 0.5, 0.8333, 0.3827], ["C", 0.5, 0.3333, 0.3827], ["C", 0.6667, 0.6667, 0.3827], ["C", 0.8333, 0.0, 0.3827], ["C", 0.6667, 0.1667, 0.3827], ["C", 0.8333, 0.5, 0.3827], ["C", 0.0, 0.8333, 0.3827], ["C", 0.0, 0.3333, 0.3827], ["H", 0.1667, 0.6667, 0.3582], ["H", 0.3333, 0.0, 0.3582], ["H", 0.1667, 0.1667, 0.3582], ["H", 0.3333, 0.5, 0.3582], ["H", 0.5, 0.8333, 0.3582], ["H", 0.5, 0.3333, 0.3582], ["H", 0.6667, 0.6667, 0.3582], ["H", 0.8333, 0.0, 0.3582], ["H", 0.6667, 0.1667, 0.3582], ["H", 0.8333, 0.5, 0.3582], ["H", 0.0, 0.8333, 0.3582], ["H", 0.0, 0.3333, 0.3582], ["Si", 0.0003, 0.4993, 0.9985], ["Si", 0.166, 0.832, 0.9979], ["Si", 0.9987, 0.9998, 0.0002], ["Si", 0.169, 0.3334, 0.0002], ["Si", 0.3343, 0.6683, 0.9993], ["Si", 0.3329, 0.1674, 0.0], ["Si", 0.5005, 0.5012, 0.0005], ["Si", 0.6662, 0.8346, 1.0], ["Si", 0.4992, 0.0008, 0.0009], ["Si", 0.6681, 0.3335, 0.0003], ["Si", 0.8336, 0.6683, 0.0003], ["Si", 0.8353, 0.167, 0.0002], ["C", 0.1664, 0.6664, 0.013], ["C", 0.3309, 0.9996, 0.0139], ["C", 0.1665, 0.1661, 0.0143], ["C", 0.3343, 0.5014, 0.0142], ["C", 0.5003, 0.8343, 0.0143], ["C", 0.5009, 0.334, 0.0142], ["C", 0.6667, 0.6679, 0.0144], ["C", 0.8325, 0.9998, 0.0145], ["C", 0.668, 0.1676, 0.0144], ["C", 0.8344, 0.501, 0.0138], ["C", 0.001, 0.8335, 0.0137], ["C", 0.0024, 0.3345, 0.014], ["Si", 0.1664, 0.6665, 0.0569], ["Si", 0.3321, 0.9995, 0.0573], ["Si", 0.1665, 0.1662, 0.0576], ["Si", 0.3334, 0.5004, 0.0575], ["Si", 0.5001, 0.8334, 0.0575], ["Si", 0.5002, 0.3334, 0.0576], ["Si", 0.6665, 0.6669, 0.0577], ["Si", 0.8328, 0.9998, 0.0576], ["Si", 0.667, 0.1669, 0.0576], ["Si", 0.8337, 0.5001, 0.0574], ["Si", 0.0005, 0.8332, 0.0573], ["Si", 0.0007, 0.3338, 0.0573], ["C", 0.1667, 0.5, 0.072], ["C", 0.3333, 0.8333, 0.072], ["C", 0.1667, 1.0, 0.072], ["C", 0.3333, 0.3333, 0.072], ["C", 0.5, 0.6667, 0.072], ["C", 0.5, 0.1667, 0.072], ["C", 0.6667, 0.5, 0.072], ["C", 0.8333, 0.8333, 0.072], ["C", 0.6667, 1.0, 0.072], ["C", 0.8333, 0.3333, 0.072], ["C", 0.0, 0.6667, 0.072], ["C", 0.0, 0.1667, 0.072], ["Si", 0.1667, 0.5, 0.1154], ["Si", 0.3333, 0.8333, 0.1154], ["Si", 0.1667, 1.0, 0.1154], ["Si", 0.3333, 0.3333, 0.1154], ["Si", 0.5, 0.6667, 0.1154], ["Si", 0.5, 0.1667, 0.1154], ["Si", 0.6667, 0.5, 0.1154], ["Si", 0.8333, 0.8333, 0.1154], ["Si", 0.6667, 1.0, 0.1154], ["Si", 0.8333, 0.3333, 0.1154], ["Si", 0.0, 0.6667, 0.1154], ["Si", 0.0, 0.1667, 0.1154], ["C", 0.1667, 0.6667, 0.1298], ["C", 0.3333, 0.0, 0.1298], ["C", 0.1667, 0.1667, 0.1298], ["C", 0.3333, 0.5, 0.1298], ["C", 0.5, 0.8333, 0.1298], ["C", 0.5, 0.3333, 0.1298], ["C", 0.6667, 0.6667, 0.1298], ["C", 0.8333, 0.0, 0.1298], ["C", 0.6667, 0.1667, 0.1298], ["C", 0.8333, 0.5, 0.1298], ["C", 0.0, 0.8333, 0.1298], ["C", 0.0, 0.3333, 0.1298], ["Si", 0.1667, 0.6667, 0.1731], ["Si", 0.3333, 0.0, 0.1731], ["Si", 0.1667, 0.1667, 0.1731], ["Si", 0.3333, 0.5, 0.1731], ["Si", 0.5, 0.8333, 0.1731], ["Si", 0.5, 0.3333, 0.1731], ["Si", 0.6667, 0.6667, 0.1731], ["Si", 0.8333, 0.0, 0.1731], ["Si", 0.6667, 0.1667, 0.1731], ["Si", 0.8333, 0.5, 0.1731], ["Si", 0.0, 0.8333, 0.1731], ["Si", 0.0, 0.3333, 0.1731], ["C", 1.0, 0.5, 0.1874], ["C", 0.1667, 0.8333, 0.1874], ["C", 0.0, 0.0, 0.1874], ["C", 0.1667, 0.3333, 0.1874], ["C", 0.3333, 0.6667, 0.1874], ["C", 0.3333, 0.1667, 0.1874], ["C", 0.5, 0.5, 0.1874], ["C", 0.6667, 0.8333, 0.1874], ["C", 0.5, 1.0, 0.1874], ["C", 0.6667, 0.3333, 0.1874], ["C", 0.8333, 0.6667, 0.1874], ["C", 0.8333, 0.1667, 0.1874], ["Si", 1.0, 0.5, 0.2308], ["Si", 0.1667, 0.8333, 0.2308], ["Si", 0.0, 0.0, 0.2308], ["Si", 0.1667, 0.3333, 0.2308], ["Si", 0.3333, 0.6667, 0.2308], ["Si", 0.3333, 0.1667, 0.2308], ["Si", 0.5, 0.5, 0.2308], ["Si", 0.6667, 0.8333, 0.2308], ["Si", 0.5, 1.0, 0.2308], ["Si", 0.6667, 0.3333, 0.2308], ["Si", 0.8333, 0.6667, 0.2308], ["Si", 0.8333, 0.1667, 0.2308], ["C", 0.1667, 0.6667, 0.2452], ["C", 0.3333, 0.0, 0.2452], ["C", 0.1667, 0.1667, 0.2452], ["C", 0.3333, 0.5, 0.2452], ["C", 0.5, 0.8333, 0.2452], ["C", 0.5, 0.3333, 0.2452], ["C", 0.6667, 0.6667, 0.2452], ["C", 0.8333, 0.0, 0.2452], ["C", 0.6667, 0.1667, 0.2452], ["C", 0.8333, 0.5, 0.2452], ["C", 0.0, 0.8333, 0.2452], ["C", 0.0, 0.3333, 0.2452], ["H", 0.1667, 0.6667, 0.2698], ["H", 0.3333, 0.0, 0.2698], ["H", 0.1667, 0.1667, 0.2698], ["H", 0.3333, 0.5, 0.2698], ["H", 0.5, 0.8333, 0.2698], ["H", 0.5, 0.3333, 0.2698], ["H", 0.6667, 0.6667, 0.2698], ["H", 0.8333, 0.0, 0.2698], ["H", 0.6667, 0.1667, 0.2698], ["H", 0.8333, 0.5, 0.2698], ["H", 0.0, 0.8333, 0.2698], ["H", 0.0, 0.3333, 0.2698], ["O", 0.8484, 0.7798, 0.729], ["O", 0.9741, 0.6058, 0.7291], ["O", 0.6512, 0.4761, 0.782], ["Zr", 0.6807, 0.0694, 0.6993], ["O", 0.7777, 0.797, 0.7914], ["O", 0.7967, 0.4585, 0.904], ["Zr", 0.1538, 0.8214, 0.9142], ["O", 0.8239, 0.0272, 0.7212], ["O", 0.6699, 0.8242, 0.6672], ["O", 0.6653, 0.83, 0.9617], ["O", 0.1729, 0.1866, 0.9047], ["O", 0.9871, 0.8402, 0.9092], ["O", 0.6545, 0.3337, 0.6649], ["O", 0.8224, 0.6672, 0.9624], ["Zr", 0.8732, 0.32, 0.9317], ["Zr", 0.4884, 0.6963, 0.9297], ["Zr", 0.0218, 0.1665, 0.8722], ["O", 0.4679, 0.209, 0.7354], ["O", 0.8662, 0.4315, 0.8348], ["O", 0.0375, 0.3359, 0.7225], ["O", 0.3643, 0.0453, 0.79], ["Zr", 0.4487, 0.3119, 0.6961], ["Zr", 0.6705, 0.3307, 0.7583], ["O", 0.8445, 0.1459, 0.846], ["O", 0.6697, 0.6796, 0.9139], ["O", 0.3412, 0.1798, 0.9619], ["Zr", 0.651, 0.6005, 0.8143], ["O", 0.9858, 0.4933, 0.6644], ["O", 0.6574, 0.4776, 0.7152], ["Zr", 0.8733, 0.2762, 0.8086], ["Nb", 0.4287, 0.7316, 0.7508], ["O", 0.4934, 0.0083, 0.9639], ["O", 0.0373, 0.9929, 0.7589], ["Nb", 0.7199, 0.3964, 0.8623], ["O", 0.3484, 0.171, 0.6641], ["Nb", 0.0198, 0.8151, 0.8368], ["O", 0.611, 0.9059, 0.772], ["O", 0.0385, 0.9897, 0.8461], ["Nb", 0.0128, 0.787, 0.7489], ["O", 0.5295, 0.9458, 0.8373], ["Nb", 0.267, 0.4113, 0.806], ["O", 0.1615, 0.3237, 0.6652], ["Zr", 0.2684, 0.1117, 0.7577], ["Zr", 0.0876, 0.4883, 0.7502], ["O", 0.0373, 0.7725, 0.7916], ["O", 0.9868, 0.9954, 0.963], ["Nb", 0.3051, 0.3227, 0.9308], ["O", 0.1227, 0.7735, 0.8645], ["O", 0.3474, 0.6754, 0.962], ["Zr", 0.8317, 0.4682, 0.6924], ["O", 0.834, 0.161, 0.6659], ["O", 0.9873, 0.304, 0.8988], ["Nb", 0.4935, 0.9743, 0.7985], ["Zr", 0.6829, 0.6821, 0.6971], ["O", 0.6712, 0.1545, 0.9142], ["O", 0.9896, 0.4868, 0.9609], ["O", 0.2448, 0.2225, 0.7178], ["O", 0.8234, 0.6443, 0.667], ["O", 0.1858, 0.3307, 0.9626], ["O", 0.8291, 0.6792, 0.8443], ["Zr", 0.0517, 0.1803, 0.6969], ["O", 0.2526, 0.6742, 0.7262], ["O", 0.5593, 0.6865, 0.7308], ["O", 0.5863, 0.4398, 0.8468], ["O", 0.3283, 0.0, 0.9067], ["O", 0.449, 0.5701, 0.8161], ["O", 0.503, 0.502, 0.9622], ["O", 0.4935, 0.9111, 0.7213], ["O", 0.3494, 0.7858, 0.7851], ["O", 0.7364, 0.266, 0.7167], ["O", 0.3529, 0.4959, 0.9117], ["O", 0.3316, 0.6881, 0.6655], ["O", 0.6222, 0.2024, 0.8611], ["O", 0.5061, 0.4995, 0.668], ["Zr", 0.8477, 0.8804, 0.9306], ["O", 0.8429, 0.1734, 0.963], ["Zr", 0.6751, 0.5127, 0.9336], ["O", 0.6693, 0.335, 0.9617], ["O", 0.8793, 0.4027, 0.7692], ["O", 0.1967, 0.9044, 0.7322], ["Nb", 0.8258, 0.949, 0.7638], ["Zr", 0.6607, 0.0298, 0.8777], ["O", 0.2865, 0.2712, 0.7857], ["O", 0.5193, 0.8464, 0.8997], ["O", 0.8323, 0.001, 0.896], ["Zr", 0.4864, 0.1387, 0.9332], ["O", 0.4916, 0.3307, 0.9157], ["O", 0.3038, 0.5313, 0.7634], ["O", 0.0048, 0.0176, 0.6667], ["O", 0.173, 0.3164, 0.8416], ["Zr", 0.3121, 0.8263, 0.6921], ["O", 0.1714, 0.8389, 0.6649], ["O", 0.5031, 0.9975, 0.6662], ["O", 0.8933, 0.114, 0.7847], ["O", 0.6583, 0.1764, 0.7894], ["O", 0.1623, 0.8252, 0.9602], ["O", 0.0873, 0.4114, 0.7956]]}, "definitions": "The barrier for holes is the channel's valence edge less the insulator's, and that for electrons is the insulator's conduction edge less the channel's. By our own rule, the glass's valence edge passes over one filled level for every 20 anions, which in oxides usually puts it 0.2 to 0.7 eV under the highest, and with nitrogen can put it further. Its conduction edge passes over up to as many empty levels that are spread over fewer than ten atoms.", "run_times": ["r²SCAN and HSE06 on the channel's crystal (8 atoms): 8 s on 16 vCPUs (Intel Xeon).", "melt, quench and vibrations of the glass with PET-MAD, 6 runs (104 atoms): 1,535 to 2,185 s each on 4 vCPUs (AMD EPYC).", "r²SCAN relaxation of the glass in the DFT code, 6 runs (104 atoms): 171 to 678 s each on 16 vCPUs (AMD EPYC, Intel Xeon).", "levels of the glass in the DFT code, once with HSE06 and twice with dielectric-dependent PBE0, 6 runs (104 atoms): 225 to 460 s each on 16 vCPUs (AMD EPYC, Intel Xeon).", "melt and quench of the insulator on the channel with PET-MAD, 10 runs (265 atoms): 949 to 1,619 s each on 16 vCPUs (AMD EPYC).", "r²SCAN relaxation of the stack in the DFT code, 10 runs (361 atoms): 207 to 441 s each on 16 vCPUs (AMD EPYC, Intel Xeon)."]}